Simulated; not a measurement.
{"formula": "ZrPtAuIn", "space_group": "F-43m", "property": "plasma frequency and Fermi velocity", "method": {"name": "r²SCAN", "program": "The DFT code and BoltzTraP2 26.3.1", "known_error": "In our tests on 28 metals, its plasma frequencies missed the measured ones by 13% in the median and were mostly too high, most of all in the magnets Fe and FeSn, at 1.7 and 2.6 times the measured."}, "notes": ["BoltzTraP2 interpolated the bands from 256 irreducible k-points. The sums over the Fermi surface are at 300 K, without spin–orbit coupling. The plasma frequency is Drude's, unscreened. All electrons are taken to have one mean free path λ, which isn't calculated. Correlations that make electrons heavier are left out."], "values": {"plasma_frequency_eV": 5.3, "rms_fermi_velocity_1e5_m_per_s": 6.84, "resistivity_times_mean_free_path_1e-16_ohm_m2": 12.5}, "structure": {"cell": {"a": 6.688}, "sites": [["Zr", "4a", 0, 0, 0], ["Pt", "4c", 0.25, 0.25, 0.25], ["Au", "4d", 0.75, 0.75, 0.75], ["In", "4b", 0.5, 0.5, 0.5]], "relaxed_in": "r²SCAN", "starting_structure": "a calculated one from the Alexandria database"}, "ground_state": {"method": "r²SCAN", "program": "dft", "energy_above_hull_meV_per_atom": 75, "magnetic_order": "none"}, "notes_on_the_results": {"notes": ["On their own k-mesh, these sums have 0.43 states per eV and atom at the Fermi level."]}, "run_times": {"this_property": ["r²SCAN single point with band energies, 5 runs (4 atoms, 9×9×9 k-mesh): from 8 s (bands at 45 k-points) to 19 s (bands at 320 k-points) on 4 vCPUs (AMD EPYC), summing to 67 s.", "BoltzTraP2, band interpolation and Boltzmann transport, 3 runs (4 atoms, 3 bands): from 8 s (104 irreducible k-points) to 9 s (256 irreducible k-points) on 4 vCPUs (AMD EPYC), summing to 26 s.", "Together these used 6.2 vCPU-minutes."]}}